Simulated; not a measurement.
{"formula": "MgGeN2", "space_group": "I-42d", "property": "elastic stiffness", "method": {"name": "r²SCAN, from the stresses under strains of about 1% with the atoms relaxed, at 0 K", "program": "dft", "known_error": "In our tests of r²SCAN on semiconductors and insulators without moments, the bulk modulus was typically 6% from the measured one (167 crystals), and the shear modulus 4%, mostly too high (57)."}, "notes": ["The constants are the independent ones, in Voigt's notation, with x along a and y in the plane of a and b.", "The first three moduli are a polycrystal's, as Hill's means of Reuss's and Voigt's bounds, and they give the sound speeds and the Debye temperature. The hydrostatic bulk modulus is a single crystal's, in the limit of zero pressure. The minimum conductivity is Cahill's estimate of what vibrations alone would carry in the same solid fully disordered, at high temperature, and isn't the crystal's.", "An elastically stable crystal can still have unstable vibrations.", "The remaining notes are on the crystal's structure and ground state.", "The gap in r²SCAN is typically 20 to 30% too narrow, by our tests."], "caution": "Some of these results are doubtful; see the notes after them.", "values": {"bulk_modulus_GPa": 164, "shear_modulus_GPa": 87.1, "young_modulus_GPa": 222, "poisson_ratio": 0.27, "elastically_stable": true, "elastic_constants_GPa": {"C11": 257, "C12": 104, "C13": 141, "C33": 193, "C44": 146, "C66": 110}, "density_g_per_cm3": 4.43, "hydrostatic_bulk_modulus_GPa": 163, "bulk_modulus_bounds_GPa": [163, 164], "shear_modulus_bounds_GPa": [72.5, 102], "universal_anisotropy_index": 2.0, "bulk_over_shear_modulus": 1.88, "young_moduli_along_x_y_z_GPa": [154, 154, 82.4], "linear_compressibilities_along_x_y_z_per_TPa": [1.74, 1.74, 2.65], "longitudinal_sound_speed_km_per_s": 7.95, "transverse_sound_speed_km_per_s": 4.44, "mean_sound_speed_km_per_s": 4.94, "debye_temperature_K": 647, "minimum_lattice_thermal_conductivity_W_per_m_K": 1.8}, "measured": ["Measured on MgGeN2 (Pna21): density 4.41 g/cm³ (X-ray density, X-ray powder diffraction)."], "structure": {"cell": {"a": 4.681, "c": 8.56}, "sites": [["Mg", "4a", 0, 0, 0], ["Ge", "4b", 0, 0, 0.5], ["N", "8d", 0.2889, 0.25, 0.125]], "relaxed_in": "r²SCAN", "starting_structure": "a calculated one from the Alexandria database"}, "ground_state": {"method": "r²SCAN", "program": "dft", "energy_above_hull_meV_per_atom": 27, "magnetic_order": "none"}, "notes_on_the_results": {"notes": ["The crystal is so anisotropic that its polycrystal's shear modulus, and what follows from that, is only a rough guide.", "The remaining notes are on the crystal's structure and ground state.", "The crystal lies 27 meV per atom above another structure of this formula, one from the Materials Project in space group Pna2_1."]}, "run_times": {"this_property": ["r²SCAN relaxation in a fixed cell for the elastic constants, 2 runs (8 atoms, 200 k-points, 5 steps): 15 to 29 s each on 16 vCPUs (AMD EPYC).", "r²SCAN relaxation in a fixed cell for the elastic constants, 2 runs (8 atoms, 200 k-points): 21 s (4 steps) and 24 s (5 steps) on 4 vCPUs (AMD EPYC).", "Together these used 15 vCPU-minutes."]}}